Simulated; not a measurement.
{"formula": "LaMgFeSnO6", "space_group": "Pc", "property": "electronic permittivity and Born charges", "method": {"name": "HSE06 perturbation theory, with the ions held, on the structure from r²SCAN+U (U = 2.5 eV on Fe), in its magnetic order", "program": "dft", "known_error": "In our tests of HSE06 on 15 magnetic insulators, beside four in which it gave no value or didn't finish, the electronic permittivity was typically 6% from the measured one, and no crystal's mean error was much over 10%, except in two compounds of Eu, whose values were 20 and 51% too high."}, "notes": ["The indices and the reflectance, at normal incidence, hold well below the gap and above the vibrations, and the polarisability is by Clausius and Mossotti's relation. A single permittivity is a mean over directions, and the single index and the reflectance follow from the mean electronic permittivity. The principal indices are listed lowest first, and the birefringence is their spread.", "Tensors have x along a and y in the plane of a and b, and a Born tensor is that of the atom at its site's listed position, with a row for each direction of the field. An element's sites are numbered in the structure's order.", "The structure's stability wasn't tested in HSE06.", "The values leave out spin–orbit coupling.", "The remaining notes are on the crystal's structure and ground state.", "In our tests on oxides, the gap in r²SCAN with a U missed measured ones by 0.5 eV on average, and was about as often too wide as too narrow.", "r²SCAN+U can choose the wrong magnetic order, or give one to a crystal that really has none."], "values": {"electronic_permittivity": 4.43, "refractive_index": 2.11, "principal_refractive_indices": [2.093, 2.111, 2.112], "birefringence": 0.019, "reflectance_below_the_gap": 0.127, "electronic_polarisability_Å3_per_formula_unit": 15.1, "electronic_permittivity_tensor": [[4.45, 0, -0.02], [0, 4.46, 0], [-0.02, 0, 4.38]], "born_charges_e": [{"site": "Mg", "mean": 2.27, "tensor": [[2.27, 0.06, -0.04], [0.03, 2.33, -0.03], [0, -0.04, 2.21]]}, {"site": "La", "mean": 4.13, "tensor": [[4.46, 0.22, -0.06], [0.34, 4.08, -0.02], [0.03, -0.06, 3.86]]}, {"site": "Fe", "mean": 3.9, "tensor": [[3.89, 0.17, -0.35], [-0.05, 3.95, 0.06], [0.15, 0.15, 3.86]]}, {"site": "Sn", "mean": 4.41, "tensor": [[4.35, 0.21, 0.42], [-0.12, 4.46, -0.05], [-0.31, -0.17, 4.42]]}, {"site": "O1", "mean": -2.53, "tensor": [[-2.56, 0.51, -0.17], [0.54, -2.93, -0.44], [-0.13, -0.46, -2.09]]}, {"site": "O2", "mean": -2.41, "tensor": [[-2.46, 0.5, 0.29], [0.52, -2.7, 0.07], [0.29, 0.07, -2.06]]}, {"site": "O3", "mean": -2.52, "tensor": [[-2.66, 0.52, 0.33], [0.53, -2.84, 0.25], [0.32, 0.34, -2.07]]}, {"site": "O4", "mean": -2.36, "tensor": [[-1.92, 0.12, -0.1], [0.2, -2.18, -0.05], [-0.08, -0.01, -2.97]]}, {"site": "O5", "mean": -2.52, "tensor": [[-2.81, 0.19, -0.1], [0.24, -1.65, -0.03], [-0.1, -0.05, -3.1]]}, {"site": "O6", "mean": -2.39, "tensor": [[-2.56, 0.51, -0.23], [0.52, -2.53, -0.17], [-0.17, -0.14, -2.06]]}]}, "structure": {"cell": {"a": 5.405, "b": 5.596, "c": 9.48, "beta": 124.35}, "sites": [["Mg", "2a", 0, 0.1913, 0], ["La", "2a", 0.4612, 0.2876, 0.501], ["Fe", "2a", 0.2233, 0.2485, 0.7524], ["Sn", "2a", 0.7206, 0.2502, 0.2487], ["O", "2a", 0.0637, 0.0188, 0.3159], ["O", "2a", 0.3434, 0.4438, 0.1882], ["O", "2a", 0.4347, 0.0279, 0.6902], ["O", "2a", 0.6148, 0.2788, 1.001], ["O", "2a", 0.8828, 0.1944, 0.5035], ["O", "2a", 0.9737, 0.442, 0.8148]], "relaxed_in": "r²SCAN+U (U = 2.5 eV on Fe)", "starting_structure": "a guess, made by putting other elements into a known structure and scaling its cell"}, "ground_state": {"method": "r²SCAN+U", "program": "dft", "energy_above_hull_meV_per_atom": 133, "magnetic_order": "antiferromagnetic"}, "run_times": {"this_property": ["HSE06 single point (40 atoms, 12 k-points, spin-polarised): 1.7 min on 16 vCPUs (Intel Xeon).", "HSE06 DFPT permittivity and Born charges with their ground state (40 atoms, 12 k-points, further k-points of its own for the field's response, spin-polarised): 18 min on 32 vCPUs (Intel Xeon).", "Together these used 10 vCPU-hours."]}}